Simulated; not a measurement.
{"formula": "Ti2Fe3Si", "space_group": "P6_3/mmc", "property": "electric field gradients and quadrupole couplings", "method": {"name": "r²SCAN", "program": "dft", "known_error": "In our tests on 74 crystals, none a known magnet or with a U, 83 quadrupole couplings lay typically 10% from the measured ones, but small ones can be far off, and in four salts with nearly degenerate d orbitals Fe's Mössbauer splittings were mostly 1.6 to 3 times too large."}, "notes": ["The gradients are for atoms at rest. Vzz is the tensor's principal value of largest size. A coupling is the size of eQVzz/h, for the isotope's tabulated quadrupole moment Q (Stone, IAEA, INDC(NDS)-0833, 2021).", "The gradients are those of the magnetic state, whose order, uneven filling of the orbitals or slight distortion can give a site a gradient or an asymmetry that the structure's symmetry forbids. Where it makes a site's atoms differ, the largest is given. An NQR line leaves out the hyperfine field of that order, which would split it.", "The remaining notes are on the crystal's structure and ground state.", "r²SCAN can give a metal moments that are too large, or that the real one lacks, and can choose the wrong order."], "caution": "Some of these results are doubtful; see the notes after them.", "structure": {"cell": {"a": 4.785, "c": 7.809}, "sites": [["Ti", "4f", "1/3", "2/3", 0.0626], ["Fe", "6h", 0.8298, 0.6596, 0.25], ["Si", "2a", 0, 0, 0]], "relaxed_in": "r²SCAN", "starting_structure": "a calculated one from the Alexandria database"}, "values": {"sites": {"Ti": {"Vzz_1e21_V_per_m2": -1.32, "asymmetry": 0.0, "Vzz_axis": "along c (towards a neighbouring Ti)", "isotope": "49Ti", "quadrupole_coupling_size_MHz": 7.91, "highest_NQR_line_MHz": 1.69}, "Fe": {"Vzz_1e21_V_per_m2": -5.13, "asymmetry": 0.11}, "Si": {"Vzz_1e21_V_per_m2": -2.61, "asymmetry": 0.0}}}, "ground_state": {"method": "r²SCAN", "program": "dft", "energy_above_hull_meV_per_atom": 0, "magnetic_order": "ferrimagnetic"}, "notes_on_the_results": {"notes": ["At Fe and Si, a coarser mesh of k-points may change the gradient by up to a quarter, or by 0.04 × 10²¹ V/m² where it is small."]}, "run_times": {"this_property": ["r²SCAN single point with electric field gradients, 2 runs (12 atoms, spin-polarised): 28 s (847 k-points) and 36 s (1,352 k-points) on 16 vCPUs (AMD EPYC)."]}}